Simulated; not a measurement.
{"formula": "BaGa2Sb2O7", "space_group": "R32", "property": "spin–orbit splittings at the band edges", "method": {"name": "r²SCAN with spin–orbit coupling", "program": "dft", "known_error": "In our tests on 11 semiconductors with no atom heavier than tellurium, r²SCAN's split-off energies were typically 5% under the measured ones (in Carrier and Wei, arXiv:cond-mat/0403409), while its gaps are usually too narrow, and its spin splittings have had only one test against measurement (Sakano et al., arXiv:1205.3005)."}, "notes": ["The bands, and so the gap, were made self-consistent with spin–orbit coupling, with no atom moved.", "Coordinates of k are in the reciprocal axes of the conventional cell.", "The remaining notes are on the crystal's structure and ground state.", "The gap in r²SCAN is typically 20 to 30% too narrow, by our tests."], "structure": {"cell": {"a": 5.519, "c": 24.686}, "sites": [["Ba", "3a", 0, 0, 0], ["Ga", "6c", 0, 0, 0.4275], ["Sb", "6c", 0, 0, 0.2226], ["O", "3b", 0, 0, 0.5], ["O", "18f", 0.0091, 0.6052, 0.9324]], "relaxed_in": "r²SCAN", "starting_structure": "a calculated one, made by putting other elements into a structure from the Materials Project or the Crystallography Open Database and relaxing it with the learned potential PET-OMat"}, "values": {"r²SCAN_gap_without_the_coupling_eV": 3.67, "r²SCAN_gap_with_the_coupling_eV": 3.66, "valence_top_at": "Γ", "conduction_bottom_at": "near k = (0.33, 0.35, 0.19)", "valence_spin_splitting_meV": 0, "valence_spin_splitting_coefficient_α_eV_Å": "under 0.05", "conduction_spin_splitting_meV": 9}, "ground_state": {"method": "r²SCAN", "program": "dft", "energy_above_hull_meV_per_atom": 9, "magnetic_order": "none"}, "notes_on_the_results": {"notes": ["Without the coupling, neither edge is a threefold level that lies clear of the other bands, so no split-off energy is given.", "Spins at the valence edge: the band's two branches lie within 1 meV of each other. Near Γ they have no splitting that is linear in k, or one with a coefficient under 0.05 eV Å. The fit gives about 0.032, which is too small to be resolved here.", "Spins at the conduction edge: the band's two branches lie 8.8 meV apart. The edge is a valley away from the k-points at which time reversal makes them meet, so it has no linear coefficient."]}, "run_times": {"this_property": ["r²SCAN+SOC single point with band energies (12 atoms, 49 k-points, with a search for the band edges over many further k-points): 35 s on 16 vCPUs (AMD EPYC)."]}}